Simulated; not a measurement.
{"formula": "BaCoF4", "space_group": "Cmc2_1", "property": "relaxed structure and ground state", "method": {"name": "LDA", "program": "dft", "in_general": "The crystal is relaxed with density functional theory in a plane-wave PAW code, using LDA, the local density approximation, with spin. DFT starts from a learned potential's guess (PET-MAD or PET-OMat) where that lies near the starting structure, and from the starting structure too where the guess goes far. A few collinear magnetic orders are tried wherever a moment survives, and the relaxation keeps the starting symmetry unless such an order lowers it. All this is at 0 K, for perfectly ordered crystals, without zero-point energy, spin–orbit coupling, a Hubbard U or long-range dispersion forces.", "caveats": ["The ground state's runs didn't search the filling of the open d or f shell, so a state of lower energy, perhaps with a gap, may have been missed.", "Its PAW files were made for PBE, and in tests two programs' LDA formation energies typically differed by 0.01 eV per atom, and by 0.02 in oxides."]}, "structure": {"cell": {"a": 4.142, "b": 14.037, "c": 5.61}, "sites": [["Ba", "4a", 0, 0.1431, 0], ["Co", "4a", 0, 0.4095, 0.0337], ["F", "4a", 0, 0.0823, 0.5317], ["F", "4a", 0, 0.2995, 0.2462], ["F", "4a", 0, 0.3256, 0.7602], ["F", "4a", 0, 0.4785, 0.3358]], "relaxed_in": "LDA", "starting_structure": "a measured one from the Crystallography Open Database", "before_relaxation": {"space_group": "Cmc2_1", "cell": {"a": 4.217, "b": 14.657, "c": 5.866}, "sites": [["Ba", "4a", 0, 0.1476, 0], ["Co", "4a", 0, 0.4129, 0.0395], ["F", "4a", 0, 0.0796, 0.5461], ["F", "4a", 0, 0.3004, 0.2392], ["F", "4a", 0, 0.3332, 0.7642], ["F", "4a", 0, 0.4716, 0.3604]]}}, "values": {"volume_Å3_per_atom": 13.59, "density_g_per_cm3": 5.54, "formation_energy_eV_per_atom": -2.939, "band_gap_eV": 0.06, "least_direct_gap_eV": 0.07, "magnetic_order": "antiferromagnetic", "net_spin_moment_μB_per_formula_unit": 0.0, "largest_atomic_spin_moment_μB": 2.38}, "measured": ["Measured at an unlisted temperature: a = 4.217 Å, b = 14.657 Å and c = 5.866 Å (Kim et al., Journal of the American Chemical Society, 2010; COD 4103704). The relaxed volume is 10.0% smaller. In the measured cell, the relaxed fractional coordinates put every atom within 0.15 Å of its measured place."], "notes_on_the_results": {"notes": ["Relaxed BaCoF₄: space group Cmc2_1, 12 atoms in the primitive cell, 13.59 Å³ per atom, 5.54 g/cm³", "Neighbours: Ba has 11 F at 2.57 to 3.17 Å [2 more F at 3.63 Å]. Co has 6 F (2 at 1.93, 2 at 1.95 and 2 at 2.07 Å) [CoF₆ octahedron, angles 82 to 95°]. F1 has 2 Co at 2.07 Å (174° apart) and 3 Ba (1 at 2.76, 1 at 3.10 and 1 at 3.17 Å). F2 has 1 Co at 1.95 Å and 3 Ba (1 at 2.59 and 2 at 2.64 Å). F3 has 1 Co at 1.93 Å and 3 Ba (2 at 2.57 and 1 at 2.89 Å). F4 has 2 Co at 1.93 and 1.95 Å (155° apart) and 2 Ba at 2.84 Å. The shortest Ba–Co distance is 3.42 Å and Co–Co 3.79 Å.", "Formation energy: −2.939 eV per atom, from bcc Ba (space group Im-3m), ferromagnetic hcp Co (space group P6_3/mmc) and F₂ molecules.", "Magnetism: antiferromagnetic, with no net moment. Spins are opposed in half of the Co–Co pairs at 3.79 Å and in all at 4.14 Å. The spins form (111) layers 1.0 to 2.2 Å apart, two up and two down. The pairs that F bridges at over 140° are Co–F–Co at 3.79 Å (155°), half opposed; and Co–F–Co at 4.14 Å (174°), all opposed. The moments within atomic spheres, whose radii are about 0.4 of each atom's shortest bond and so grow with it, are Co ±2.37; F2 ±0.05; F3 ±0.06; F4 ±0.12 and 0.00 μB.", "This is the lowest state found from ten collinear starts. On the structure relaxed from parallel spins, rougher runs with fewer k-points give the states these energies in meV per Co, by the share of Co–Co pairs that are opposed: none at 3.80 Å, all at 4.11 Å and half at 7.33 Å, −35; this order (half at 3.80 Å, all at 4.11 Å and half at 7.33 Å), −30; half at 3.80 Å, none at 4.11 Å and none at 7.33 Å, −9.6; half at 3.80 Å, none at 4.11 Å and all at 7.33 Å, −9.5; all at 3.80 Å, all at 4.11 Å and half at 7.33 Å, −8.5; parallel, 0. With each relaxed and with the full k-points, this state lies 47 meV per Co below parallel spins. The order that is lowest in the list ends 10.9 meV per Co above this one. The list leaves out further states, from −7.0 up.", "This order strains the crystal by up to 0.9% and shifts atoms by up to 0.05 Å, which is averaged out in the structure above. Before that averaging, half of Co has 6 F at 1.91 to 2.07 Å and half has 6 F at 1.90 to 2.07 Å.", "Band gap (LDA): 0.06 eV, indirect. The least direct gap is 0.07 eV. That is in the zone of the magnetic cell, which is twice as large as the crystal's primitive cell and folds its bands."]}, "run_times": {"this_calculation": ["LDA single point, 9 runs: from 8 s (12 atoms, 135 k-points, light settings) to 26 s (24 atoms, 72 k-points, spin-polarised, light settings) on 4 vCPUs, summing to 2.4 min.", "LDA single point, 9 runs (spin-polarised): from 11 s (24 atoms, 80 k-points, light settings) to 96 s (24 atoms, 96 k-points, light settings) on 16 vCPUs, summing to 5.2 min.", "LDA relaxation, 3 runs (spin-polarised): from 19 s (12 atoms, 216 k-points, 7 steps) to 50 s (24 atoms, 128 k-points, 7 steps) on 16 vCPUs, summing to 1.7 min.", "LDA single point with band energies, 2 runs (24 atoms, 288 k-points, spin-polarised): 66 s (bands at 53 k-points) and 2.1 min (bands at 435 k-points) on 16 vCPUs (AMD EPYC).", "Together these used 2.9 vCPU-hours."]}}